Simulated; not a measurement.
{"formula": "CaZnPb", "space_group": "P6_3mc", "property": "band gap", "method": {"name": "HSE06, without phonons or spin–orbit coupling, but for the values that name the coupling", "program": "dft", "known_error": "In our tests HSE06 closed several narrow gaps, of up to 0.3 eV, and an optical one of 0.75 eV. A zero can also be false where the real crystal has a lower symmetry."}, "caution": "The crystal's structure or ground state is in some doubt; see the notes after the results.", "values": {"band_gap_eV": 0.0, "band_gap_with_spin_orbit_eV": 0.0}, "structure": {"cell": {"a": 4.726, "c": 7.691}, "sites": [["Ca", "2a", 0, 0, 0], ["Zn", "2b", "1/3", "2/3", 0.1861], ["Pb", "2b", "1/3", "2/3", 0.7822]], "relaxed_in": "r²SCAN", "starting_structure": "a calculated one from the Materials Cloud three-dimensional crystals database, as copied in the data set Massive Atomic Diversity"}, "ground_state": {"method": "r²SCAN", "program": "dft", "energy_above_hull_meV_per_atom": 0, "band_gap_eV": 0.0, "band_gap_with_spin_orbit_eV": 0.0, "magnetic_order": "none"}, "notes_on_the_results": {"notes": ["The valence and conduction bands overlap, by at least 0.59 eV.", "When HSE06 is made self-consistent with spin–orbit coupling, any gap is still under 0.05 eV.", "The remaining notes are on the crystal's structure and ground state.", "Learned potentials relaxed some other structures of this formula and put them higher, and DFT didn't calculate them, so one may still be lower.", "Spin–orbit coupling takes the ground state's density of states at the Fermi level from 0.10 to 0.13 per eV per atom."]}, "run_times": {"this_property": ["HSE06 single point with band energies (6 atoms, 144 k-points, bands at 2 k-points): 40 s on 16 vCPUs (AMD EPYC).", "HSE06+SOC single point with band energies (6 atoms, 144 k-points, bands at 1 k-point): 3.6 min on 16 vCPUs (AMD EPYC).", "Together these used 68 vCPU-minutes."]}}